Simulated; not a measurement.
{"formula": "Ni3P", "space_group": "I-4", "property": "core-level shift in X-ray photoemission", "of": {"line": "P 2p", "reference": "CoP, in space group 62"}, "method": {"name": "r²SCAN without spin–orbit coupling, with a core electron lifted to the Fermi level on one atom in a supercell of 48 atoms, and the valence electrons relaxed (ΔSCF). Our own script subtracts the reference crystal's result", "program": "VASP 6.6.1", "known_error": "In our tests on 43 lines of metals it missed the measured shifts by 0.3 eV on average, and Pd's and Pt's in intermetallics were about 0.6 too high."}, "notes": ["A positive shift is a higher binding energy than the reference's. The initial-state part is from the level's depth in the ground state, and the screening part is positive where the hole is screened less well than in the reference. Satellites, vibrations and surfaces are left out.", "The level's depth is from the crystal's own cell, and the screening part from two runs of the supercell with the same settings, with the hole and without. There the hole's atom is a species of its own, and the others may have softer PAW files.", "The reference was calculated at its measured structure."], "values": {"binding_energy_from_the_fermi_level_eV": 129.52, "binding_energy_shift_eV": 0.02, "initial_state_part_eV": -0.21, "screening_part_eV": 0.23, "counted_from": "the Fermi level", "reference_counted_from": "the Fermi level"}, "structure": {"cell": {"a": 8.866, "c": 4.328}, "sites": [["Ni", "8g", 0.0327, 0.1344, 0.2264], ["Ni", "8g", 0.0768, 0.6118, 0.0084], ["Ni", "8g", 0.1675, 0.7204, 0.4953], ["P", "8g", 0.0487, 0.2149, 0.7309]], "relaxed_in": "r²SCAN", "starting_structure": "a measured one from the Crystallography Open Database"}, "ground_state": {"method": "r²SCAN", "program": "our DFT code", "energy_above_hull_meV_per_atom": 0, "magnetic_order": "none"}, "run_times": {"this_property": ["VASP, r²SCAN ground state with its core levels, 2 runs: 2.0 min (8 atoms, 924 k-points) and 11 min (16 atoms, 648 k-points) on 16 vCPUs (AMD EPYC).", "VASP, r²SCAN ΔSCF core-level binding energy from a ground state and a core-hole run, 2 runs: 20 min (64 atoms, 3×3×3 k-mesh) and 22 min (48 atoms, 4×4×4 k-mesh) on 16 vCPUs (Intel Xeon).", "Together these used 15 vCPU-hours.", "Its runs, timed or not, include those on its reference."]}}